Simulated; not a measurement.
{"material": "amorphous SiO₂/largely crystalline HfO₂ with an oxide layer of 50% Al and 50% Ta, at 10.9×10¹⁴ cations/cm²", "family": "thinner and thicker dipole layers between amorphous silica and largely crystalline hafnia", "design": {"dopant": "Ta", "codopant": "Al", "share": 50, "cations": 12}, "added_cations_1e14_per_cm2": {"Al": 5.44, "Ta": 5.44}, "method": "Learned potentials made this structure. NEP89 quenched the two films, and PET-MAD relaxed them, and then, with every mass set to 25 u, melted the middle of the stack at 5000 K, held it at 3200 K for 4.5 ps, cooled it to 1400 K in 9 ps and then to 100 K, and relaxed it. r²SCAN at 500 eV (PAW, Γ point, dipole correction) then relaxed it for up to 12 steps, towards 0.12 eV/Å. Atoms tagged 0 stayed where the potentials put them, and those tagged 2 moved as one body. The undoped stacks' and crystalline oxides' values were calculated beforehand in the DFT code, with the same PAW files. A threshold shift is the vacuum step of a blank, which is the same stack with a layer of HfO₂, less this stack's. The blank's layer has as many cations as this one. What HSE06 adds to the blank is taken from a blank with eight. No cell was tested for whether bonds still join the silica to the hafnia.", "check_against_measurements": "At this dose the method failed its check. With La, Al and Y, mean shifts from the blank were 0.37 V off, where predicting no shift gives 0.29, though the three came out in the measured order. From the stack with no layer, which wasn't the check's zero, they were 0.20 V off. The measured values were interpolated or scaled from other doses, and the other elements and quantities are unchecked at this one. Measured with Al alone, in other stacks: +40 mV for each 10¹⁴/cm² (Suarez-Segovia et al., IEEE Electron Device Letters), and +0.12 V for 0.56 nm of its oxide (Zheng et al., IEEE Transactions on Electron Devices, 2022). Measured with Ta alone, in other stacks: about +0.1 V from a cap of unknown dose (Sato et al., VLSI Symposium 2008).", "limits": "There is no silicon channel, gate metal or fixed charge, and the layer was put at the interface by hand. The potentials have no explicit long-range electrostatics. PET-MAD's energies favour large dipoles more than r²SCAN's do, so it probably exaggerates differences between layers. The slab's free faces can set its gap. The melt's height is fixed by an assumed volume for each oxide, which the added thickness mostly repeats.", "note": "This is one small glass. Its step scatters from glass to glass by 0.6 to 1.2 V, depending on the layer, so only the mean of many is a prediction. A state's shares are as the DFT code divides it among the atoms, and another division would give other shares.", "zero_of_the_shifts": "The blank only adds HfO₂ to HfO₂, which should shift nothing, yet its vacuum step lies 0.41 ± 0.05 V from that of the stack with no layer, for an unknown cause. So the zero of these shifts is unsure by about that much, and those from the blank were mostly more negative than the measured ones.", "threshold_shift_of_all_cells_V": {"mean": 0.024, "standard_error": 0.073, "cells": 128, "mean_from_the_stack_with_no_layer": 0.434}, "r2SCAN": {"vacuum_step_hafnia_less_silica_eV": -1.625, "slab_gap_eV": 3.538, "highest_filled_state_shares": {"O": 0.96, "Si": 0.0, "Hf": 0.01, "Ta": 0.02, "Al": 0.01}, "lowest_empty_state_shares": {"O": 0.38, "Si": 0.0, "Hf": 0.53, "Ta": 0.09, "Al": 0.0}, "threshold_shift_V": -0.245, "largest_force_left_eV_per_angstrom": 0.081, "dopants": {"Al": {"effective_coordination_number": 4.2, "oxygen_bond_angstrom": 1.809, "share_of_its_oxygens_on_Si": 0.33, "share_of_its_oxygens_on_Hf": 0.42}, "Ta": {"effective_coordination_number": 4.82, "oxygen_bond_angstrom": 1.94, "share_of_its_oxygens_on_Si": 0.03, "share_of_its_oxygens_on_Hf": 0.66}}, "Si_O_Si_bridges": 43, "oxygens_on_one_Si": 9, "O_O_bonds": 0}, "structure_from_the_learned_potentials": {"cell_angstrom": [10.5, 10.5, 30.0], "elements": "O Si Si O Si Si O O O O O O O O Si Si O Si O O Si O Si O O O O O O O O O Si Si Si Si O Si O O O O O O O O O Si Si Si O O Si O Si Si Si O O Si O Si O O O O O O O O Si O O O O Hf O Hf Hf O O Hf O O Hf O O O O O O O O O Hf O O O O Hf Hf O Hf Hf Hf O O Hf O Hf O O Hf Hf Hf O Hf O Hf Hf O Hf O O O O O O O O O O O O Hf O O Hf O O Hf Hf O O O O Ta O Ta O O Ta O O O Al Ta O O Al O O O Ta Al O O O Ta O O Al Al Al O O O O O O", "tags": "001111010100100111101010100001111000001110011111100001000101111000001001212112212111211222221112121212211222212222211212111111122121111222211212111111111111111111111111111111111111", "positions_angstrom": [[3.792, 8.636, 7.439], [7.759, 6.128, 5.706], [9.704, 1.012, 9.062], [6.038, 9.167, 11.759], [0.14, 8.635, 8.755], [2.043, 9.626, 10.946], [2.529, 9.743, 5.51], [3.991, 5.261, 9.606], [0.84, 8.974, 7.314], [9.715, 7.323, 8.788], [9.82, 1.981, 7.842], [0.315, 0.647, 5.822], [1.164, 8.592, 9.989], [5.934, 2.507, 5.416], [5.158, 8.145, 8.181], [4.776, 1.193, 13.037], [6.117, 1.395, 12.107], [3.151, 1.208, 8.878], [0.947, 10.394, 11.844], [5.305, 6.587, 7.798], [0.669, 3.296, 13.425], [7.894, 6.068, 7.317], [4.763, 5.3, 11.039], [7.062, 10.428, 5.37], [6.58, 2.975, 9.475], [6.581, 5.103, 5.258], [7.075, 1.338, 7.568], [5.059, 8.904, 5.133], [7.426, 7.683, 5.297], [4.926, 8.339, 9.72], [3.254, 8.886, 11.743], [3.553, 1.383, 11.982], [7.45, 4.074, 10.359], [0.003, 4.905, 5.845], [1.467, 10.311, 6.595], [2.9, 5.617, 5.639], [6.392, 8.9, 7.438], [5.436, 4.038, 5.724], [4.057, 4.015, 11.751], [4.626, 6.737, 11.771], [6.649, 0.375, 9.841], [0.161, 3.307, 5.692], [8.515, 2.015, 5.519], [6.345, 5.179, 10.772], [8.015, 3.379, 11.666], [8.371, 0.048, 11.95], [2.858, 2.548, 9.768], [6.84, 0.066, 11.448], [6.137, 1.556, 8.843], [7.073, 1.446, 5.95], [10.377, 5.223, 7.444], [4.625, 1.343, 8.148], [3.629, 8.592, 5.804], [8.615, 4.868, 9.474], [6.535, 8.962, 5.799], [9.963, 1.967, 6.222], [4.356, 5.309, 8.063], [1.58, 3.111, 12.078], [9.2, 5.596, 5.124], [3.003, 2.808, 11.398], [2.897, 10.474, 9.852], [4.721, 8.297, 11.327], [9.614, 9.951, 8.908], [1.372, 5.433, 5.171], [4.016, 4.548, 5.052], [2.956, 5.472, 7.265], [5.168, 4.098, 7.339], [2.117, 0.875, 7.669], [9.437, 2.554, 16.174], [3.246, 7.139, 5.232], [9.157, 5.873, 8.297], [4.379, 2.375, 14.097], [4.285, 7.475, 24.948], [1.989, 6.558, 14.81], [0.788, 10.29, 24.903], [6.17, 0.01, 20.918], [4.415, 9.358, 21.201], [0.787, 3.67, 23.413], [4.288, 8.921, 23.426], [9.48, 3.368, 19.489], [6.039, 5.085, 22.931], [4.247, 7.773, 18.865], [0.861, 6.431, 21.082], [3.869, 9.916, 18.607], [4.286, 3.669, 23.415], [9.431, 9.389, 19.387], [0.139, 10.423, 16.122], [6.039, 10.334, 22.941], [0.786, 5.035, 24.888], [7.785, 10.289, 24.902], [7.789, 5.036, 24.888], [2.537, 5.083, 22.932], [7.664, 4.295, 21.095], [10.318, 5.436, 16.174], [2.562, 10.09, 20.576], [7.784, 2.231, 24.944], [0.965, 2.662, 17.633], [7.784, 7.476, 24.946], [5.142, 10.364, 13.839], [6.036, 6.331, 24.518], [0.337, 7.666, 19.47], [4.285, 2.229, 24.946], [0.787, 8.923, 23.428], [10.015, 4.162, 17.506], [7.435, 2.904, 19.329], [2.538, 2.555, 23.131], [9.537, 7.808, 23.136], [7.787, 8.922, 23.427], [9.536, 10.335, 22.946], [5.758, 5.294, 20.793], [6.036, 7.808, 23.135], [2.536, 10.336, 22.944], [9.536, 6.33, 24.518], [9.535, 1.088, 24.527], [2.536, 6.331, 24.518], [1.458, 0.24, 18.88], [9.738, 5.01, 20.699], [0.787, 2.231, 24.942], [1.562, 2.376, 19.57], [6.036, 1.084, 24.525], [3.361, 8.123, 16.894], [2.026, 9.701, 17.286], [6.397, 9.621, 19.058], [0.692, 9.19, 21.256], [3.009, 1.467, 20.542], [5.731, 4.169, 19.148], [2.667, 4.164, 19.241], [9.536, 2.556, 23.132], [4.291, 10.287, 24.9], [8.048, 1.191, 20.704], [4.288, 5.035, 24.888], [2.315, 8.142, 19.426], [0.927, 3.83, 21.226], [5.181, 0.737, 16.161], [5.284, 0.835, 18.105], [9.538, 5.083, 22.93], [6.035, 2.556, 23.132], [7.786, 3.67, 23.413], [2.537, 7.809, 23.136], [4.068, 6.547, 20.583], [2.521, 5.285, 20.893], [2.537, 1.086, 24.526], [7.738, 9.161, 21.29], [0.787, 7.476, 24.947], [0.468, 8.318, 17.472], [7.17, 1.686, 17.745], [3.743, 2.443, 15.861], [0.05, 5.679, 18.878], [7.447, 3.102, 16.025], [8.856, 6.922, 20.252], [3.246, 4.255, 16.345], [9.412, 8.877, 16.152], [6.233, 7.016, 19.528], [3.964, 2.353, 17.913], [4.268, 4.111, 21.407], [9.96, 0.811, 11.967], [3.444, 6.326, 15.947], [7.325, 1.652, 14.535], [4.176, 6.0, 17.896], [6.44, 0.164, 15.008], [1.4, 2.661, 14.745], [4.843, 6.485, 14.95], [5.58, 3.322, 16.216], [9.551, 0.029, 20.929], [0.581, 1.729, 16.092], [8.335, 7.915, 17.564], [7.936, 4.177, 17.599], [5.748, 1.661, 19.961], [7.741, 8.155, 19.306], [2.477, 0.936, 16.206], [0.161, 4.801, 13.524], [0.299, 6.126, 14.69], [4.139, 4.182, 18.14], [8.096, 2.821, 13.302], [9.915, 1.687, 10.42], [9.867, 2.196, 13.154], [0.28, 1.332, 20.829], [9.891, 7.74, 14.815], [7.823, 4.091, 14.502], [7.787, 9.652, 15.572]]}, "structure_after_r2SCAN": {"cell_angstrom": [10.5, 10.5, 30.0], "elements": "O Si Si O Si Si O O O O O O O O Si Si O Si O O Si O Si O O O O O O O O O Si Si Si Si O Si O O O O O O O O O Si Si Si O O Si O Si Si Si O O Si O Si O O O O O O O O Si O O O O Hf O Hf Hf O O Hf O O Hf O O O O O O O O O Hf O O O O Hf Hf O Hf Hf Hf O O Hf O Hf O O Hf Hf Hf O Hf O Hf Hf O Hf O O O O O O O O O O O O Hf O O Hf O O Hf Hf O O O O Ta O Ta O O Ta O O O Al Ta O O Al O O O Ta Al O O O Ta O O Al Al Al O O O O O O", "tags": "001111010100100111101010100001111000001110011111100001000101111000001001212112212111211222221112121212211222212222211212111111122121111222211212111111111111111111111111111111111111", "positions_angstrom": [[3.792, 8.636, 7.439], [7.759, 6.128, 5.706], [9.788, 1.038, 9.086], [6.058, 9.169, 11.779], [0.164, 8.624, 8.763], [2.077, 9.587, 10.939], [2.529, 9.743, 5.51], [4.017, 5.238, 9.613], [0.84, 8.974, 7.314], [9.71, 7.332, 8.783], [9.82, 1.981, 7.842], [0.315, 0.647, 5.822], [1.211, 8.548, 9.977], [5.934, 2.507, 5.416], [5.158, 8.145, 8.181], [4.882, 1.156, 13.135], [6.221, 1.378, 12.203], [3.161, 1.19, 8.888], [0.988, 10.369, 11.833], [5.305, 6.587, 7.798], [0.748, 3.254, 13.518], [7.894, 6.068, 7.317], [4.796, 5.278, 11.043], [7.062, 10.428, 5.37], [6.626, 2.963, 9.495], [6.581, 5.103, 5.258], [7.075, 1.338, 7.568], [5.059, 8.904, 5.133], [7.426, 7.683, 5.297], [4.955, 8.328, 9.726], [3.282, 8.856, 11.749], [3.68, 1.338, 12.044], [7.486, 4.069, 10.385], [0.003, 4.905, 5.845], [1.467, 10.311, 6.595], [2.9, 5.617, 5.639], [6.392, 8.9, 7.438], [5.436, 4.038, 5.724], [4.126, 3.98, 11.766], [4.66, 6.718, 11.777], [6.596, 0.378, 9.869], [0.161, 3.307, 5.692], [8.515, 2.015, 5.519], [6.376, 5.175, 10.775], [8.04, 3.398, 11.717], [8.435, 0.039, 11.877], [2.889, 2.497, 9.836], [6.877, 0.06, 11.457], [6.142, 1.559, 8.848], [7.073, 1.446, 5.95], [10.377, 5.223, 7.444], [4.625, 1.343, 8.148], [3.629, 8.592, 5.804], [8.633, 4.868, 9.482], [6.535, 8.962, 5.799], [9.963, 1.967, 6.222], [4.356, 5.309, 8.063], [1.684, 3.051, 12.188], [9.2, 5.596, 5.124], [3.084, 2.749, 11.464], [2.927, 10.44, 9.848], [4.754, 8.28, 11.332], [9.694, 9.977, 8.955], [1.372, 5.433, 5.171], [4.016, 4.548, 5.052], [2.956, 5.472, 7.265], [5.168, 4.098, 7.339], [2.117, 0.875, 7.669], [9.577, 2.54, 16.351], [3.246, 7.139, 5.232], [9.157, 5.873, 8.297], [4.445, 2.315, 14.199], [4.389, 7.56, 25.168], [2.165, 6.526, 14.928], [0.891, 10.374, 25.123], [6.28, 0.085, 21.126], [4.524, 9.432, 21.423], [0.891, 3.754, 23.633], [4.391, 9.006, 23.646], [9.572, 3.418, 19.676], [6.143, 5.169, 23.152], [4.318, 7.794, 19.064], [0.98, 6.47, 21.25], [4.002, 9.936, 18.785], [4.39, 3.754, 23.636], [9.554, 9.434, 19.609], [0.305, 10.436, 16.297], [6.143, 10.419, 23.162], [0.89, 5.12, 25.108], [7.888, 10.374, 25.123], [7.893, 5.121, 25.108], [2.641, 5.168, 23.152], [7.761, 4.356, 21.298], [10.56, 5.384, 16.325], [2.67, 10.138, 20.803], [7.888, 2.316, 25.164], [1.084, 2.684, 17.814], [7.888, 7.561, 25.167], [5.294, 10.346, 13.956], [6.14, 6.416, 24.738], [0.443, 7.703, 19.658], [4.389, 2.314, 25.166], [0.891, 9.008, 23.649], [10.145, 4.186, 17.693], [7.533, 2.955, 19.484], [2.641, 2.64, 23.351], [9.641, 7.893, 23.357], [7.89, 9.007, 23.647], [9.639, 10.42, 23.167], [5.869, 5.35, 20.99], [6.14, 7.893, 23.355], [2.64, 10.42, 23.164], [9.64, 6.415, 24.738], [9.639, 1.173, 24.747], [2.64, 6.416, 24.738], [1.591, 0.287, 19.083], [9.835, 5.059, 20.895], [0.89, 2.316, 25.163], [1.644, 2.39, 19.764], [6.14, 1.169, 24.745], [3.455, 8.144, 17.079], [2.164, 9.755, 17.481], [6.546, 9.702, 19.27], [0.798, 9.258, 21.49], [3.097, 1.518, 20.751], [5.837, 4.244, 19.33], [2.766, 4.159, 19.45], [9.64, 2.641, 23.353], [4.394, 10.372, 25.12], [8.151, 1.238, 20.901], [4.392, 5.12, 25.109], [2.41, 8.22, 19.633], [1.018, 3.881, 21.445], [5.358, 0.705, 16.314], [5.446, 0.832, 18.267], [9.641, 5.168, 23.151], [6.139, 2.641, 23.352], [7.889, 3.755, 23.634], [2.641, 7.894, 23.356], [4.146, 6.579, 20.772], [2.628, 5.297, 21.108], [2.64, 1.171, 24.746], [7.847, 9.219, 21.508], [0.89, 7.56, 25.167], [0.59, 8.361, 17.67], [7.306, 1.733, 17.915], [3.961, 2.459, 16.012], [0.126, 5.724, 19.057], [7.655, 3.113, 16.123], [8.96, 6.967, 20.465], [3.428, 4.263, 16.514], [9.576, 8.879, 16.324], [6.321, 7.088, 19.742], [4.193, 2.395, 18.063], [4.386, 4.169, 21.619], [10.022, 0.816, 11.962], [3.583, 6.351, 16.126], [7.479, 1.643, 14.622], [4.221, 6.02, 18.108], [6.598, 0.164, 15.119], [1.443, 2.613, 14.84], [5.029, 6.505, 15.205], [5.77, 3.271, 16.236], [9.652, 0.078, 21.152], [0.743, 1.746, 16.254], [8.454, 7.988, 17.779], [8.067, 4.207, 17.708], [5.862, 1.705, 20.127], [7.853, 8.216, 19.521], [2.638, 0.994, 16.417], [0.291, 4.78, 13.64], [0.472, 6.089, 14.827], [4.216, 4.207, 18.357], [8.183, 2.81, 13.348], [10.024, 1.73, 10.433], [9.935, 2.184, 13.172], [0.367, 1.391, 21.04], [10.061, 7.703, 15.021], [8.012, 4.071, 14.582], [7.968, 9.669, 15.707]]}, "run_times": ["melt and quench of 2 cells with the learned potential PET-MAD, 64 runs (180 atoms): 3,320 to 6,117 s each on 4 vCPUs (AMD EPYC, Intel Xeon).", "r²SCAN relaxation, 128 runs (180 atoms): 128 to 906 s each on 16 vCPUs (AMD EPYC, Intel Xeon).", "HSE06 single point, 4 runs (180 atoms): 454 to 671 s each on 16 vCPUs (AMD EPYC)."]}